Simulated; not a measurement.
{"material": "amorphous Zn₀.₉Hf₀.₁O₁.₁ on GaN", "family": "amorphous insulators on GaN and silicon carbide", "design": {"channel": "GaN", "host": "Zn", "guest": "Hf", "share": 0.1, "nitrogen": 0}, "what": "one cell of amorphous Zn₀.₉Hf₀.₁O₁.₁", "formula": "Hf6Zn58O70", "method": "Quenched from the melt with the learned potential PET-MAD, which also gave the vibrations, and relaxed with its cell in r²SCAN (our DFT code). The gap with vibrations is from one snapshot, so its difference from the gap at rest is noisy. A gap is at Γ. It passes over one filled level for every 20 anions, and up to as many empty ones that are spread over fewer than ten atoms. The optical permittivity is from r²SCAN in VASP.", "check_against_measurements": {"summary": "Barriers for holes were compared with 18 photoemission values from three groups, mostly of simple oxides on GaN. A change of insulator within one group's values was 0.63 eV off, against 1.03 eV for predicting no change, but among the metal oxides alone it was hardly better than predicting no change. Barriers for electrons failed the same check (1.6 eV off, no better than no change), and oxynitrides, the interface's own dipole and the other properties are unchecked.", "properties": {"barrier for holes": {"bar": "missed, with an error in a change of 0.63 eV, where 0.5 was allowed and predicting no change gives 1.03", "least_change_taken_as_resolved": "0.65 eV"}}, "failed": {"barrier for electrons": "an error in a change of 1.63 eV, against a bar of 0.50 and 1.60 for predicting no change"}}, "known_limit": "Against 12 measured cases on GaN and SiC, ten of this method's conduction edges were within about 0.8 eV, as often high as low. MgO's was about 3 eV too low, and that of an oxide of Al and Ti 1.5 eV too high. So a change in the barrier for electrons between insulators was no better than predicting none.", "caveats": ["By our own rule, a cell is partly crystallised if its cations' strongest Bragg peak is over half a perfect crystal's. Glassy ones have 0.15 to 0.4 of it, and some lie between.", "The hybrid's gaps of these glasses can miss those of real films by about 2 eV either way. Silica's is 9.9 eV against a measured 8.9 (Afanas'ev and Stesmans, 2000), and MgO's barriers on GaN are 2.3 eV for holes and 0.1 for electrons, against a measured 1.2 and 2.8 (Supardan and colleagues, 2019)."], "quench_ps": 15.0, "partly_crystallised": false, "density_g_cm3": 5.899, "optical_permittivity_zz": 4.12, "gap_ev": {"r2scan": 1.677, "hse06": 2.879, "dielectric_dependent_pbe0": 3.533, "dielectric_dependent_pbe0_with_vibrations": 3.54}, "cations": {"Hf": {"anions_around": 5.833, "median_bond_angstrom": 2.098}, "Zn": {"anions_around": 3.914, "median_bond_angstrom": 1.975}}, "largest_force_left_ev_angstrom": 0.055, "structure_from_learned_potential": {"lattice_angstrom": [[11.886, 0.0, 0.0], [0.0, 11.886, 0.0], [0.0, 0.0, 11.886]], "sites_fractional": [["Hf", 0.9723, 0.1533, 0.7206], ["O", 0.3371, 0.6451, 0.6978], ["O", 0.5476, 0.043, 0.368], ["Hf", 0.1088, 0.3917, 0.7295], ["O", 0.7705, 0.6943, 0.1404], ["O", 0.0701, 0.2434, 0.3484], ["O", 0.7808, 0.6009, 0.7875], ["O", 0.5738, 0.0662, 0.8394], ["Zn", 0.9246, 0.2257, 0.4415], ["Zn", 0.5613, 0.471, 0.2524], ["O", 0.715, 0.4453, 0.5717], ["Zn", 0.3851, 0.2768, 0.6497], ["Zn", 0.1742, 0.1622, 0.5668], ["Zn", 0.6191, 0.6791, 0.7871], ["O", 0.7991, 0.9352, 0.8463], ["O", 0.1905, 0.1593, 0.9972], ["Zn", 0.3039, 0.515, 0.5548], ["Hf", 0.1639, 0.6917, 0.7105], ["O", 0.4051, 0.5316, 0.2156], ["Zn", 0.4873, 0.8827, 0.379], ["Zn", 0.2471, 0.2362, 0.8672], ["O", 0.315, 0.2217, 0.5151], ["O", 0.9988, 0.9978, 0.2978], ["Hf", 0.9961, 0.3757, 0.2318], ["Zn", 0.216, 0.2238, 0.1523], ["O", 0.425, 0.022, 0.6428], ["O", 0.535, 0.7469, 0.2943], ["Zn", 0.0582, 0.9402, 0.5687], ["Zn", 0.9131, 0.0935, 0.1865], ["Zn", 0.0258, 0.8821, 0.188], ["O", 0.9327, 0.1626, 0.8962], ["O", 0.3914, 0.7673, 0.0568], ["O", 0.6467, 0.9612, 0.6033], ["O", 0.8909, 0.6074, 0.499], ["Zn", 0.2545, 0.7534, 0.473], ["Zn", 0.8152, 0.4933, 0.4095], ["Zn", 0.2861, 0.4299, 0.2499], ["O", 0.2933, 0.4161, 0.6931], ["Zn", 0.4161, 0.6412, 0.3391], ["O", 0.0383, 0.9922, 0.7435], ["Zn", 0.1263, 0.7311, 0.9944], ["O", 0.9206, 0.8809, 0.5172], ["O", 0.348, 0.4989, 0.9595], ["Zn", 0.6915, 0.7014, 0.2858], ["Zn", 0.1867, 0.4679, 0.011], ["O", 0.1637, 0.3761, 0.1555], ["Zn", 0.703, 0.282, 0.0559], ["Zn", 0.5075, 0.8274, 0.1515], ["Zn", 0.9359, 0.6348, 0.836], ["O", 0.1318, 0.3582, 0.9068], ["O", 0.4029, 0.8244, 0.5077], ["O", 0.0046, 0.1435, 0.5549], ["Zn", 0.7839, 0.8455, 0.0979], ["Zn", 0.9216, 0.8718, 0.7766], ["Zn", 0.3792, 0.5226, 0.7984], ["O", 0.9044, 0.9496, 0.089], ["Hf", 0.6399, 0.0714, 0.2206], ["Zn", 0.4662, 0.7, 0.6063], ["Zn", 0.3778, 0.0727, 0.2355], ["O", 0.8629, 0.3564, 0.3417], ["Zn", 0.767, 0.5216, 0.0958], ["O", 0.3048, 0.9708, 0.8882], ["O", 0.5494, 0.231, 0.6033], ["Zn", 0.7107, 0.0252, 0.7447], ["O", 0.7635, 0.8166, 0.3796], ["Zn", 0.3084, 0.9551, 0.5589], ["O", 0.9993, 0.7476, 0.729], ["O", 0.1941, 0.8509, 0.6344], ["Zn", 0.5246, 0.9004, 0.6924], ["O", 0.9488, 0.3282, 0.7405], ["O", 0.5436, 0.3073, 0.9943], ["Zn", 0.1604, 0.3451, 0.4349], ["Hf", 0.7062, 0.2794, 0.6217], ["O", 0.7644, 0.2149, 0.4784], ["Zn", 0.5921, 0.0313, 0.9934], ["Zn", 0.2165, 0.0061, 0.036], ["O", 0.2613, 0.7137, 0.3161], ["O", 0.803, 0.1493, 0.6935], ["O", 0.1573, 0.8657, 0.0912], ["Zn", 0.3716, 0.8096, 0.8991], ["O", 0.6407, 0.2442, 0.2104], ["O", 0.5473, 0.5371, 0.8359], ["O", 0.7832, 0.401, 0.9761], ["O", 0.3926, 0.9146, 0.2494], ["Zn", 0.6983, 0.2899, 0.3535], ["Zn", 0.5103, 0.47, 0.9882], ["O", 0.964, 0.2371, 0.1325], ["O", 0.1825, 0.6102, 0.0967], ["O", 0.3935, 0.2248, 0.8043], ["O", 0.4472, 0.5825, 0.4922], ["O", 0.7268, 0.1175, 0.0508], ["Zn", 0.5538, 0.2372, 0.8487], ["Zn", 0.4075, 0.0609, 0.8026], ["O", 0.0019, 0.7348, 0.2666], ["O", 0.0729, 0.4949, 0.3364], ["Zn", 0.2769, 0.8218, 0.1913], ["Zn", 0.7776, 0.5952, 0.6231], ["Zn", 0.1786, 0.9262, 0.7933], ["Zn", 0.8441, 0.3016, 0.8651], ["O", 0.2182, 0.0722, 0.2038], ["O", 0.9702, 0.698, 0.9792], ["Zn", 0.4061, 0.2982, 0.4032], ["Zn", 0.9166, 0.7487, 0.4105], ["Zn", 0.8464, 0.0407, 0.9636], ["O", 0.0869, 0.5523, 0.7759], ["O", 0.6376, 0.9204, 0.1193], ["O", 0.2115, 0.7676, 0.8594], ["Zn", 0.4805, 0.2583, 0.13], ["O", 0.4922, 0.0917, 0.1153], ["Zn", 0.9356, 0.6596, 0.1318], ["O", 0.6781, 0.5523, 0.35], ["Zn", 0.8628, 0.9665, 0.3922], ["Zn", 0.7114, 0.8299, 0.5304], ["O", 0.3652, 0.2587, 0.2402], ["Zn", 0.0434, 0.2379, 0.9908], ["Zn", 0.354, 0.6128, 0.0816], ["O", 0.6416, 0.7052, 0.6172], ["O", 0.7881, 0.0682, 0.2931], ["Zn", 0.5458, 0.0822, 0.53], ["O", 0.6115, 0.5045, 0.1071], ["O", 0.1711, 0.6331, 0.5429], ["Zn", 0.1293, 0.0811, 0.3406], ["O", 0.0832, 0.4038, 0.5641], ["Zn", 0.6976, 0.4702, 0.8484], ["O", 0.1815, 0.0171, 0.4832], ["Zn", 0.5849, 0.4997, 0.4831], ["Zn", 0.0426, 0.5443, 0.4919], ["O", 0.551, 0.3674, 0.3838], ["O", 0.6862, 0.3157, 0.7906], ["O", 0.5062, 0.7962, 0.8065], ["O", 0.2948, 0.4274, 0.4121], ["O", 0.9176, 0.497, 0.1506], ["O", 0.1465, 0.2124, 0.7263], ["Zn", 0.1324, 0.6258, 0.2587]]}, "structure_after_r2scan": {"lattice_angstrom": [[11.679, 0.033, 0.162], [0.033, 12.168, 0.095], [0.162, 0.095, 11.853]], "sites_fractional": [["Hf", 0.9792, 0.1544, 0.7202], ["O", 0.3414, 0.6483, 0.7023], ["O", 0.5424, 0.0384, 0.3689], ["Hf", 0.1086, 0.3936, 0.7298], ["O", 0.7678, 0.6979, 0.1372], ["O", 0.069, 0.2454, 0.3434], ["O", 0.7802, 0.5983, 0.7888], ["O", 0.5736, 0.0686, 0.841], ["Zn", 0.9267, 0.2224, 0.4367], ["Zn", 0.5631, 0.4755, 0.2499], ["O", 0.7147, 0.4448, 0.5695], ["Zn", 0.3883, 0.2767, 0.6509], ["Zn", 0.1822, 0.1631, 0.5613], ["Zn", 0.6153, 0.6781, 0.7926], ["O", 0.7986, 0.9388, 0.8514], ["O", 0.189, 0.1626, 0.0015], ["Zn", 0.3016, 0.5095, 0.5496], ["Hf", 0.1668, 0.6905, 0.7127], ["O", 0.4037, 0.5344, 0.2151], ["Zn", 0.4888, 0.8801, 0.375], ["Zn", 0.2449, 0.2388, 0.8688], ["O", 0.3306, 0.2106, 0.5184], ["O", 0.9991, 0.9988, 0.2992], ["Hf", 0.9924, 0.379, 0.2262], ["Zn", 0.2151, 0.2258, 0.1553], ["O", 0.4248, 0.0129, 0.6477], ["O", 0.5342, 0.7457, 0.2924], ["Zn", 0.0571, 0.936, 0.57], ["Zn", 0.9144, 0.0945, 0.187], ["Zn", 0.0242, 0.883, 0.1921], ["O", 0.9362, 0.163, 0.8962], ["O", 0.3918, 0.7636, 0.059], ["O", 0.6513, 0.9617, 0.6072], ["O", 0.8875, 0.6089, 0.4986], ["Zn", 0.2538, 0.7536, 0.473], ["Zn", 0.8151, 0.4942, 0.4119], ["Zn", 0.2908, 0.4258, 0.2477], ["O", 0.2983, 0.4162, 0.6913], ["Zn", 0.4143, 0.6416, 0.3361], ["O", 0.0395, 0.9926, 0.7407], ["Zn", 0.1233, 0.7375, 0.9966], ["O", 0.9173, 0.879, 0.5177], ["O", 0.346, 0.4998, 0.96], ["Zn", 0.6938, 0.7023, 0.2874], ["Zn", 0.1826, 0.4697, 0.0103], ["O", 0.1636, 0.3778, 0.1546], ["Zn", 0.7072, 0.2788, 0.057], ["Zn", 0.5103, 0.8245, 0.1485], ["Zn", 0.9344, 0.6359, 0.8386], ["O", 0.1287, 0.3602, 0.9076], ["O", 0.4036, 0.821, 0.5056], ["O", 0.0128, 0.1498, 0.5537], ["Zn", 0.787, 0.8459, 0.0916], ["Zn", 0.9221, 0.8705, 0.7831], ["Zn", 0.3798, 0.521, 0.796], ["O", 0.9065, 0.9525, 0.0914], ["Hf", 0.6392, 0.07, 0.2203], ["Zn", 0.4687, 0.6974, 0.5999], ["Zn", 0.3763, 0.0632, 0.2332], ["O", 0.8572, 0.3626, 0.3373], ["Zn", 0.7692, 0.5204, 0.09], ["O", 0.301, 0.9707, 0.8893], ["O", 0.5542, 0.2256, 0.6038], ["Zn", 0.7145, 0.0283, 0.745], ["O", 0.7605, 0.8168, 0.381], ["Zn", 0.3108, 0.9494, 0.5604], ["O", 0.9996, 0.749, 0.7325], ["O", 0.1925, 0.8454, 0.631], ["Zn", 0.5295, 0.8986, 0.701], ["O", 0.9489, 0.3269, 0.7373], ["O", 0.5458, 0.3087, 0.996], ["Zn", 0.1466, 0.3534, 0.4276], ["Hf", 0.7093, 0.2793, 0.6208], ["O", 0.7684, 0.2163, 0.4766], ["Zn", 0.5943, 0.0292, 0.9932], ["Zn", 0.2133, 0.0108, 0.0382], ["O", 0.2565, 0.7118, 0.3166], ["O", 0.8068, 0.1519, 0.6941], ["O", 0.1577, 0.8689, 0.0914], ["Zn", 0.3703, 0.8119, 0.9027], ["O", 0.6405, 0.2388, 0.2118], ["O", 0.5474, 0.5349, 0.8334], ["O", 0.786, 0.397, 0.9745], ["O", 0.3908, 0.9094, 0.247], ["Zn", 0.6988, 0.2899, 0.3509], ["Zn", 0.5087, 0.4665, 0.9877], ["O", 0.9559, 0.2408, 0.135], ["O", 0.1765, 0.6116, 0.094], ["O", 0.3948, 0.2235, 0.8063], ["O", 0.4451, 0.5811, 0.4898], ["O", 0.7269, 0.1177, 0.0499], ["Zn", 0.5545, 0.235, 0.8538], ["Zn", 0.4056, 0.0634, 0.8038], ["O", 0.9997, 0.7351, 0.2657], ["O", 0.0665, 0.4941, 0.3362], ["Zn", 0.276, 0.8177, 0.19], ["Zn", 0.7715, 0.5926, 0.6244], ["Zn", 0.1785, 0.9227, 0.7928], ["Zn", 0.8427, 0.2974, 0.8626], ["O", 0.2176, 0.0755, 0.2056], ["O", 0.9647, 0.7075, 0.9777], ["Zn", 0.4061, 0.2953, 0.4016], ["Zn", 0.9141, 0.7486, 0.4118], ["Zn", 0.8504, 0.0416, 0.9643], ["O", 0.0879, 0.5516, 0.7766], ["O", 0.6383, 0.9226, 0.1182], ["O", 0.2117, 0.7697, 0.8588], ["Zn", 0.4812, 0.2559, 0.1324], ["O", 0.4911, 0.0939, 0.1159], ["Zn", 0.934, 0.6621, 0.1322], ["O", 0.6785, 0.5537, 0.347], ["Zn", 0.8583, 0.9625, 0.3904], ["Zn", 0.7183, 0.8326, 0.5378], ["O", 0.3603, 0.2659, 0.2396], ["Zn", 0.0397, 0.2418, 0.9922], ["Zn", 0.351, 0.6125, 0.0793], ["O", 0.6407, 0.7073, 0.6205], ["O", 0.786, 0.0682, 0.2953], ["Zn", 0.5422, 0.0794, 0.5326], ["O", 0.6118, 0.5074, 0.1012], ["O", 0.1742, 0.6311, 0.5454], ["Zn", 0.1289, 0.0801, 0.3456], ["O", 0.0841, 0.4111, 0.565], ["Zn", 0.6986, 0.4662, 0.8467], ["O", 0.1843, 0.0156, 0.4852], ["Zn", 0.5823, 0.4951, 0.4796], ["Zn", 0.0424, 0.5497, 0.4939], ["O", 0.5511, 0.3693, 0.3797], ["O", 0.6859, 0.3161, 0.7894], ["O", 0.5154, 0.8015, 0.8212], ["O", 0.2921, 0.4202, 0.4123], ["O", 0.9214, 0.5012, 0.1411], ["O", 0.1511, 0.2175, 0.7253], ["Zn", 0.1304, 0.6234, 0.2581]]}, "run_times": ["r²SCAN and HSE06 on the channel's crystal in our DFT code (4 atoms): 11 s on 16 vCPUs (Intel Xeon).", "melt, quench and vibrations of the glass with PET-MAD, 6 runs (134 atoms): 1,139 to 3,505 s each on 4 vCPUs (AMD EPYC, Intel Xeon).", "r²SCAN relaxation of the glass in our DFT code, 6 runs (134 atoms): 157 to 312 s each on 16 vCPUs (AMD EPYC, Intel Xeon).", "levels of the glass in our DFT code, once with HSE06 and twice with dielectric-dependent PBE0, 6 runs (134 atoms): 590 to 1,061 s each on 16 vCPUs (AMD EPYC, Intel Xeon).", "melt and quench of the insulator on the channel with PET-MAD, 10 runs (318 atoms): 1,080 to 5,037 s each on 16 vCPUs (AMD EPYC, Intel Xeon).", "r²SCAN relaxation of the stack in our DFT code, 10 runs (408 atoms): 407 to 1,133 s each on 16 vCPUs (AMD EPYC, Intel Xeon)."]}